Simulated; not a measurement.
{"formula": "La2IrO6", "space_group": "P2_1/c", "property": "orbital make-up of the electronic states", "method": {"name": "r²SCAN, with Löwdin's projections of the states", "program": "our DFT code", "known_error": "In our tests on 61 crystals, our DFT code and VASP agreed within 0.05 eV on a centre and 1 point on a share nine times in ten, but another choice of orbitals often changes a share by 10 to 60% of itself, and typically moves a centre by 0.1 eV, or by 0.3 for an early metal's d and 0.7 for a metal's p."}, "notes": ["Our DFT code projects the states on free atoms' orbitals, made orthogonal by Löwdin's method, and our own script averages over energy, so counts and shares are approximate.", "A shell's centre is the mean energy of the middle 80% of its filled states, over all its element's atoms, and its marks are the means around their 10% and 90% points. Its count includes its share of the bonds, so a formally empty shell has one too.", "What a shell has below the lowest energy that is counted, as in the 2s bands of N, O and F, is left out, so its count can be short.", "Energies are from the valence-band top, and states are counted down to −12 eV. A shell may have gaps between its marks, so its centre is a mean and needn't be a level. Weight in a distant band can pull a mark far out, and the centre too.", "The shares of the highest filled and the lowest empty state are means over any states that are degenerate with them. Those within 0.3 eV can differ, since a flatter band nearby can outweigh that state.", "The rest of the states lies in shells that aren't named, such as most elements' outer s, or in no orbital, as between the atoms. Most metals' empty p shells aren't projected on, so their neighbours' counts and shares take in part of that weight.", "The d shell of La is wide enough to take in part of the neighbours' states, so its weight in the filled states can be too high.", "The f shell of La is empty in the free atom, so its count is mixed in from other states, and its weight in the filled states depends much on the projection.", "These states are calculated without spin–orbit coupling, which would split Ir 5d.", "The remaining notes are on the crystal's structure and ground state.", "With spin–orbit coupling a gap in r²SCAN is usually too narrow, so it needn't be nearer the real one than the gap without.", "The magnetic orders were compared without spin–orbit coupling, which is strong on Ir, and can change which is lowest.", "r²SCAN can choose the wrong magnetic order, or give one to a crystal that really has none."], "caution": "The crystal's structure or ground state is in some doubt; see the notes after the results.", "structure": {"cell": {"a": 5.476, "b": 6.295, "c": 9.063, "beta": 122.34}, "sites": [["La", "4e", 0.2809, 0.0915, 0.7464], ["Ir", "2a", 0, 0, 0], ["O", "4e", 0.1157, 0.0481, 0.238], ["O", "4e", 0.2012, 0.7304, 0.0645], ["O", "4e", 0.3441, 0.1486, 0.0468]], "relaxed_in": "r²SCAN", "starting_structure": "a calculated one from the Alexandria database"}, "values": {"filled_shells": {"La 5d": {"electrons_per_atom": 1.1, "centre_eV": -3.15, "lower_mark_eV": -5.8, "upper_mark_eV": -1.1}, "La 4f": {"electrons_per_atom": 0.2, "centre_eV": -2.14, "lower_mark_eV": -4.6, "upper_mark_eV": -0.6}, "Ir 5d": {"electrons_per_atom": 6.0, "centre_eV": -4.98, "lower_mark_eV": -6.2, "upper_mark_eV": -0.3}, "O 2p": {"electrons_per_atom": 4.7, "centre_eV": -2.59, "lower_mark_eV": -5.5, "upper_mark_eV": -0.8}}, "shares_within_0.3_eV_of_the_valence_band_top_percent": {"O 2p": 58, "Ir 5d": 34, "La 5d": 4, "La 4f": 1, "the rest": 3}, "shares_within_0.3_eV_of_the_conduction_band_bottom_percent": {"Ir 5d": 48, "O 2p": 43, "La 5d": 5, "La 4f": 2, "the rest": 3}, "shares_of_the_highest_filled_state_percent": {"O 2p": 60, "Ir 5d": 33, "La 5d": 3, "La 4f": 2, "the rest": 2}, "shares_of_the_lowest_empty_state_percent": {"Ir 5d": 48, "O 2p": 41, "La 5d": 5, "La 4f": 2, "the rest": 4}}, "ground_state": {"method": "r²SCAN", "program": "our DFT code", "energy_above_hull_meV_per_atom": 0, "magnetic_order": "antiferromagnetic"}, "notes_on_the_results": {"notes": ["The remaining notes are on the crystal's structure and ground state.", "Without a U, the gap in r²SCAN of a compound with moments on an open d shell can be several times too narrow."]}, "run_times": {"this_property": ["Our DFT code, r²SCAN single point with density of states (18 atoms, 120 k-points, 720-point k-mesh for the density of states, spin-polarised): 2.6 min on 16 vCPUs (AMD EPYC)."]}}